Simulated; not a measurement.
{"material": "amorphous In₀.₉Er₀.₁O₁.₅ on monolayer WS₂", "family": "amorphous insulators on monolayer channels", "design": {"channel": "WS2", "host": "In", "guest": "Er", "share": 0.1, "nitrogen": 0}, "what": "one periodic stack of amorphous In₀.₉Er₀.₁O₁.₅ and monolayer WS₂, with two interfaces", "formula": "Er5In45W12H8O79S24", "method": "A stack is periodic, with one perfect trigonal prismatic sheet of 12 formula units between the two faces of a film of the insulator. The film was melted and quenched alone by the learned potential PET-MAD, with every mass set to 25 u, and four hydrogens on each face, which extra anions balance (two H₂O in an oxide). Restraints kept it within 21 Å, the anions apart, and each hydrogen on an anion near its face. That potential, with D3's dispersion, laid the sheet on the film and set the stack's height. Then r²SCAN+rVV10 relaxed its atoms for up to about eight steps at Γ, and r²SCAN at one other k-point lined up the sheet and the film's middle by the potentials at their atoms. The insulator's edges are medians over 6 cells of the glass alone, which PET-MAD quenched and r²SCAN relaxed. They are from PBE0 with 1/ε∞ of exact exchange, in one snapshot of PET-MAD's zero-point and 300 K vibrations. The sheet is cut from the 2H crystal, as r²SCAN+rVV10 relaxes that. Its edges are the free sheet's in HSE06, each moved as spin–orbit coupling moves r²SCAN's. The code is our DFT code, but for the crystal, the spin–orbit shifts and the glass's ε∞, which are VASP's.", "check_against_measurements": {"summary": "This method failed its check, against 20 barriers for holes by photoemission on MoS₂ and WS₂ of one or more layers. A change of insulator was 1.31 eV off (root mean square), where 0.5 was allowed and predicting no change gives 1.28. The values were 1.0 eV off, and the worst, one each of TiO₂ and ZnO, 2.5 eV. Three changes of channel on silica were 0.95 eV off, against 0.57. Six conduction edges by internal photoemission were from 0.4 eV too low to 1.4 eV too high. These figures are from before hydrogen was tethered to the anions in the melt. The channel's gap, which the barrier for electrons subtracts, is unchecked, as are the density, the permittivity and the bonds.", "properties": {}}, "known_limit": "Where our DFT code holds a lanthanide's 4f shell in the core, it uses pslibrary's PAW files with an added f projector. That projector was set by agreement with VASP, so a repeat in VASP isn't wholly independent.", "caveats": ["The barriers rest on the dipoles of the film's faces, which the potential and the assumed amount of hydrogen set, and the standard errors leave that out. The potential feels no long-range field, and nothing keeps a film unpolarised. So a stack's barriers are for the film's middle, between faces whose own can differ by 2 eV. An insulator that is grown on a sheet may meet it quite differently, and its screening of the sheet's gap isn't included.", "A stack has a gap if r²SCAN gives it over 0.3 eV at its one k-point. The others are averaged in, and the mean is unsound if they are the majority.", "The learned potential treated Er as Y. DFT has Er with its 4f shell in the core, so the edges leave out any 4f levels.", "By our own rule, a cell is partly crystallised if its cations' strongest Bragg peak is over half a perfect crystal's. Glassy ones have 0.15 to 0.4 of it, and some lie between.", "The hybrid's gaps of these glasses can miss those of real films by about 2 eV either way. Silica's is 9.9 eV against a measured 8.9 (Afanas'ev and Stesmans, 2000).", "The quick quench leaves defects in some films, such as molecules of water, or silicon with under four anions."], "this_stack": {"electron_barrier_ev": -0.263, "hole_barrier_ev": 0.883, "r2scan_gap_at_one_k_point_ev": 1.755}, "mean_of_all_stacks": {"electron_barrier_ev": -0.679, "hole_barrier_ev": 1.299, "percent_with_a_gap": 100.0}, "partly_crystallised": false, "strongest_bragg_peak_of_the_cations": 0.47, "closest_pair_across_without_hydrogen": {"atoms": "S–O", "angstrom": 2.71}, "hydrogens_on_no_anion": 0, "oxygens_with_two_or_more_hydrogens": 0, "quench_ps": 15.0, "structure_from_learned_potential": {"lattice_angstrom": [[10.97, 0.0, 0.0], [-5.485, 9.5, 0.0], [0.0, 0.0, 24.763]], "sites_fractional": [["W", 0.195, 0.7251, 0.063], ["S", 0.8626, 0.3924, 0.9989], ["S", 0.8621, 0.3923, 0.125], ["W", 0.3621, 0.0591, 0.0619], ["S", 0.0298, 0.7254, 0.9993], ["S", 0.028, 0.7263, 0.1258], ["W", 0.195, 0.2245, 0.0614], ["S", 0.8641, 0.8934, 0.9979], ["S", 0.8617, 0.8922, 0.1248], ["W", 0.3625, 0.5603, 0.0622], ["S", 0.0288, 0.226, 0.9986], ["S", 0.0292, 0.2253, 0.1248], ["W", 0.5293, 0.8925, 0.0621], ["S", 0.1959, 0.56, 0.0001], ["S", 0.1956, 0.5582, 0.1257], ["W", 0.5307, 0.3929, 0.0612], ["S", 0.1954, 0.0579, 0.9987], ["S", 0.196, 0.0598, 0.1248], ["W", 0.696, 0.7272, 0.0607], ["S", 0.3622, 0.3928, 0.9992], ["S", 0.3634, 0.3927, 0.1231], ["W", 0.8619, 0.0586, 0.0616], ["S", 0.527, 0.7253, 0.9986], ["S", 0.5303, 0.7264, 0.1249], ["W", 0.6952, 0.2254, 0.0618], ["S", 0.3608, 0.891, 0.0001], ["S", 0.3629, 0.893, 0.1255], ["W", 0.8629, 0.5598, 0.0621], ["S", 0.5291, 0.2253, 0.9982], ["S", 0.5287, 0.2262, 0.1246], ["W", 0.0289, 0.8923, 0.0621], ["S", 0.6984, 0.5602, 0.9986], ["S", 0.6956, 0.5622, 0.1234], ["W", 0.0294, 0.3925, 0.062], ["S", 0.6948, 0.0589, 0.9987], ["S", 0.6959, 0.0598, 0.1251], ["In", 0.8341, 0.9601, 0.8471], ["O", 0.7607, 0.7521, 0.8216], ["In", 0.718, 0.3101, 0.7592], ["O", 0.903, 0.3585, 0.7234], ["In", 0.0137, 0.6024, 0.7423], ["In", 0.1877, 0.5238, 0.2951], ["In", 0.2294, 0.4103, 0.8237], ["In", 0.2129, 0.3704, 0.6345], ["O", 0.369, 0.9043, 0.2624], ["O", 0.2555, 0.1335, 0.4362], ["O", 0.4351, 0.5408, 0.7897], ["O", 0.0794, 0.6088, 0.2513], ["In", 0.7905, 0.7637, 0.7405], ["O", 0.5413, 0.7117, 0.5294], ["O", 0.6789, 0.4288, 0.213], ["O", 0.3588, 0.9205, 0.6557], ["O", 0.7534, 0.0582, 0.7928], ["O", 0.2057, 0.3498, 0.7324], ["O", 0.9879, 0.2311, 0.6587], ["In", 0.4276, 0.019, 0.3553], ["O", 0.6841, 0.9653, 0.4669], ["O", 0.3797, 0.6134, 0.2452], ["In", 0.5588, 0.655, 0.8552], ["O", 0.1363, 0.1433, 0.6113], ["O", 0.2952, 0.6337, 0.4607], ["O", 0.0343, 0.5889, 0.659], ["O", 0.461, 0.1967, 0.6372], ["O", 0.8676, 0.9719, 0.7087], ["O", 0.3348, 0.7053, 0.3377], ["In", 0.3756, 0.647, 0.7362], ["O", 0.7598, 0.9704, 0.2509], ["O", 0.6794, 0.5484, 0.5849], ["O", 0.7746, 0.3212, 0.2984], ["In", 0.5112, 0.2912, 0.8445], ["O", 0.0128, 0.0485, 0.8058], ["O", 0.0748, 0.572, 0.9001], ["O", 0.3369, 0.3242, 0.2419], ["In", 0.1192, 0.8356, 0.527], ["In", 0.3817, 0.5148, 0.4887], ["In", 0.1749, 0.1563, 0.2945], ["O", 0.2372, 0.3259, 0.3474], ["In", 0.6575, 0.9534, 0.7166], ["In", 0.7635, 0.1574, 0.5182], ["O", 0.5413, 0.0402, 0.5353], ["In", 0.1899, 0.032, 0.8084], ["O", 0.8672, 0.5072, 0.8035], ["O", 0.3062, 0.2565, 0.8267], ["In", 0.4933, 0.3553, 0.5883], ["O", 0.0839, 0.9748, 0.2473], ["O", 0.0949, 0.8385, 0.6125], ["In", 0.87, 0.8739, 0.2817], ["Er", 0.1456, 0.164, 0.5199], ["O", 0.754, 0.2712, 0.5889], ["In", 0.7562, 0.4731, 0.5108], ["In", 0.5663, 0.0043, 0.8399], ["O", 0.5729, 0.3725, 0.7665], ["In", 0.6793, 0.6209, 0.3867], ["In", 0.3862, 0.3286, 0.732], ["O", 0.8658, 0.1809, 0.3752], ["O", 0.3299, 0.38, 0.5534], ["O", 0.0106, 0.9368, 0.4951], ["In", 0.7897, 0.8668, 0.5103], ["O", 0.0408, 0.2912, 0.2665], ["In", 0.5273, 0.3303, 0.2677], ["O", 0.562, 0.4751, 0.8911], ["O", 0.8101, 0.8211, 0.5942], ["In", 0.0589, 0.9155, 0.4118], ["In", 0.9004, 0.0307, 0.6243], ["O", 0.6723, 0.7737, 0.3314], ["O", 0.3447, 0.5448, 0.8907], ["In", 0.568, 0.0874, 0.6223], ["In", 0.8082, 0.1547, 0.2904], ["O", 0.0137, 0.2964, 0.8346], ["O", 0.3763, 0.1634, 0.3147], ["In", 0.4108, 0.3031, 0.3882], ["O", 0.9482, 0.6028, 0.5475], ["O", 0.1626, 0.8263, 0.7725], ["O", 0.6056, 0.9977, 0.335], ["O", 0.3826, 0.8506, 0.8835], ["In", 0.2266, 0.7198, 0.6244], ["O", 0.8053, 0.8138, 0.427], ["In", 0.4285, 0.1119, 0.4816], ["In", 0.2162, 0.7168, 0.4002], ["O", 0.1963, 0.8811, 0.3531], ["Er", 0.977, 0.1973, 0.7491], ["In", 0.3789, 0.9822, 0.7373], ["O", 0.275, 0.0533, 0.542], ["O", 0.0632, 0.4893, 0.3692], ["O", 0.1905, 0.5899, 0.7839], ["O", 0.6396, 0.873, 0.8833], ["O", 0.6038, 0.1195, 0.7128], ["O", 0.4843, 0.4979, 0.4246], ["O", 0.9037, 0.0896, 0.5406], ["O", 0.8568, 0.6487, 0.7026], ["In", 0.2469, 0.0428, 0.6346], ["O", 0.2698, 0.0983, 0.7238], ["In", 0.9147, 0.4039, 0.8619], ["O", 0.6606, 0.9563, 0.6304], ["In", 0.8871, 0.673, 0.6198], ["O", 0.3879, 0.922, 0.4347], ["O", 0.5453, 0.2036, 0.4059], ["In", 0.1821, 0.7344, 0.8465], ["In", 0.136, 0.8197, 0.2733], ["Er", 0.5698, 0.68, 0.6195], ["O", 0.4281, 0.4373, 0.6563], ["O", 0.6061, 0.4386, 0.3388], ["O", 0.9051, 0.7055, 0.2902], ["O", 0.4172, 0.0725, 0.8186], ["In", 0.5167, 0.8055, 0.29], ["O", 0.469, 0.8591, 0.7661], ["O", 0.3422, 0.628, 0.6527], ["In", 0.0772, 0.3127, 0.3955], ["O", 0.0789, 0.7454, 0.4489], ["O", 0.8556, 0.348, 0.4755], ["O", 0.6012, 0.7336, 0.7069], ["O", 0.2551, 0.7497, 0.5429], ["O", 0.1073, 0.4455, 0.5834], ["Er", 0.0846, 0.5189, 0.5072], ["In", 0.7525, 0.957, 0.3889], ["O", 0.1289, 0.8913, 0.8762], ["O", 0.9905, 0.0092, 0.3497], ["O", 0.1423, 0.3447, 0.4734], ["In", 0.8609, 0.5134, 0.2556], ["In", 0.4566, 0.8368, 0.498], ["O", 0.7792, 0.5309, 0.4295], ["Er", 0.7725, 0.3547, 0.3895], ["In", 0.928, 0.3755, 0.6368], ["O", 0.549, 0.3183, 0.5115], ["O", 0.6868, 0.2459, 0.8508], ["H", 0.0447, 0.2901, 0.2274], ["H", 0.3243, 0.3163, 0.2032], ["H", 0.4021, 0.9629, 0.2306], ["H", 0.4073, 0.5431, 0.2397], ["H", 0.2853, 0.5701, 0.9111], ["H", 0.4872, 0.4457, 0.9175], ["H", 0.1737, 0.9332, 0.91], ["H", 0.4129, 0.7943, 0.9029]]}, "structure_after_r2scan": {"lattice_angstrom": [[10.97, 0.0, 0.0], [-5.485, 9.5, 0.0], [0.0, 0.0, 24.763]], "sites_fractional": [["W", 0.2107, 0.7734, 0.0646], ["S", 0.8778, 0.4405, 0.0006], ["S", 0.8775, 0.4402, 0.1273], ["W", 0.3772, 0.1076, 0.0633], ["S", 0.0444, 0.7727, 0.0007], ["S", 0.0441, 0.7741, 0.1279], ["W", 0.2111, 0.2738, 0.0637], ["S", 0.8778, 0.941, 0.0001], ["S", 0.8781, 0.9406, 0.1273], ["W", 0.3777, 0.6085, 0.0647], ["S", 0.0447, 0.275, 0.0005], ["S", 0.0447, 0.2742, 0.1272], ["W", 0.5449, 0.941, 0.0642], ["S", 0.212, 0.6083, 0.0012], ["S", 0.2111, 0.6075, 0.1283], ["W", 0.5458, 0.4412, 0.0639], ["S", 0.2101, 0.1071, 1.0], ["S", 0.2107, 0.1066, 0.1268], ["W", 0.7114, 0.7747, 0.0638], ["S", 0.3782, 0.4413, 0.0015], ["S", 0.3792, 0.4419, 0.1267], ["W", 0.8776, 0.1073, 0.0639], ["S", 0.5432, 0.7735, 0.001], ["S", 0.5453, 0.775, 0.1279], ["W", 0.7106, 0.2735, 0.064], ["S", 0.3773, 0.9404, 0.0011], ["S", 0.3781, 0.9422, 0.1272], ["W", 0.8777, 0.6075, 0.0642], ["S", 0.5447, 0.2741, 1.0], ["S", 0.5426, 0.2725, 0.1266], ["W", 0.044, 0.94, 0.0638], ["S", 0.7122, 0.6084, 0.0005], ["S", 0.7111, 0.6086, 0.1273], ["W", 0.0453, 0.4419, 0.0641], ["S", 0.7109, 0.107, 0.0004], ["S", 0.7115, 0.1077, 0.1277], ["In", 0.8318, 0.9519, 0.8445], ["O", 0.7562, 0.743, 0.8197], ["In", 0.7161, 0.2952, 0.7587], ["O", 0.9012, 0.3436, 0.7232], ["In", 0.0116, 0.5913, 0.7414], ["In", 0.1797, 0.5058, 0.2965], ["In", 0.2283, 0.3977, 0.8224], ["In", 0.2106, 0.3572, 0.6334], ["O", 0.3631, 0.8868, 0.2622], ["O", 0.2526, 0.1241, 0.4362], ["O", 0.4341, 0.5292, 0.7883], ["O", 0.0728, 0.5953, 0.2532], ["In", 0.7877, 0.753, 0.7387], ["O", 0.5319, 0.6969, 0.5312], ["O", 0.6789, 0.4291, 0.2145], ["O", 0.3536, 0.9051, 0.6549], ["O", 0.7512, 0.0497, 0.791], ["O", 0.203, 0.3356, 0.731], ["O", 0.9868, 0.2193, 0.658], ["In", 0.4237, 0.0079, 0.3558], ["O", 0.6767, 0.9493, 0.4675], ["O", 0.3718, 0.5967, 0.2455], ["In", 0.5551, 0.6451, 0.854], ["O", 0.1324, 0.1293, 0.6096], ["O", 0.2859, 0.6166, 0.4608], ["O", 0.03, 0.5755, 0.6581], ["O", 0.4563, 0.1828, 0.6357], ["O", 0.8661, 0.9623, 0.7082], ["O", 0.3264, 0.6862, 0.3391], ["In", 0.3743, 0.6348, 0.7345], ["O", 0.7619, 0.9636, 0.2502], ["O", 0.6749, 0.5368, 0.5831], ["O", 0.7622, 0.3067, 0.3], ["In", 0.5103, 0.2819, 0.8435], ["O", 0.012, 0.0388, 0.8041], ["O", 0.0775, 0.5591, 0.8982], ["O", 0.3264, 0.3052, 0.2398], ["In", 0.113, 0.8213, 0.526], ["In", 0.3749, 0.5007, 0.4894], ["In", 0.1708, 0.1428, 0.2955], ["O", 0.2309, 0.3155, 0.3471], ["In", 0.6549, 0.9423, 0.7155], ["In", 0.759, 0.1432, 0.5181], ["O", 0.536, 0.0268, 0.5351], ["In", 0.1886, 0.0219, 0.8075], ["O", 0.8651, 0.4964, 0.8022], ["O", 0.3047, 0.245, 0.8268], ["In", 0.4899, 0.3421, 0.5869], ["O", 0.08, 0.9619, 0.2474], ["O", 0.0889, 0.8242, 0.6113], ["In", 0.8662, 0.8634, 0.2822], ["Er", 0.1405, 0.1499, 0.5193], ["O", 0.7508, 0.2575, 0.5885], ["In", 0.7529, 0.4611, 0.5082], ["In", 0.5633, 0.9925, 0.8392], ["O", 0.5703, 0.3578, 0.765], ["In", 0.6751, 0.6081, 0.3857], ["In", 0.3844, 0.315, 0.73], ["O", 0.8577, 0.1652, 0.376], ["O", 0.3232, 0.3619, 0.5527], ["O", 0.0062, 0.9253, 0.4941], ["In", 0.7853, 0.8532, 0.5102], ["O", 0.0321, 0.2812, 0.2673], ["In", 0.5213, 0.3189, 0.2663], ["O", 0.5581, 0.4651, 0.8909], ["O", 0.8039, 0.8066, 0.594], ["In", 0.0571, 0.9059, 0.4112], ["In", 0.8972, 0.0182, 0.6235], ["O", 0.6666, 0.7624, 0.331], ["O", 0.3403, 0.5367, 0.8897], ["In", 0.5638, 0.0741, 0.6217], ["In", 0.8013, 0.1431, 0.2906], ["O", 0.0121, 0.2844, 0.8319], ["O", 0.3723, 0.1513, 0.3142], ["In", 0.4077, 0.2933, 0.3879], ["O", 0.944, 0.5876, 0.5461], ["O", 0.159, 0.8151, 0.7716], ["O", 0.5981, 0.9825, 0.3344], ["O", 0.3803, 0.8411, 0.8845], ["In", 0.2228, 0.7039, 0.6232], ["O", 0.7967, 0.7985, 0.4273], ["In", 0.4243, 0.0994, 0.481], ["In", 0.2084, 0.702, 0.4004], ["O", 0.194, 0.8707, 0.3532], ["Er", 0.976, 0.1859, 0.7478], ["In", 0.3755, 0.9687, 0.7365], ["O", 0.2694, 0.0396, 0.5408], ["O", 0.0514, 0.4718, 0.3703], ["O", 0.1895, 0.5796, 0.782], ["O", 0.6389, 0.8645, 0.8825], ["O", 0.599, 0.1068, 0.7114], ["O", 0.483, 0.4861, 0.4269], ["O", 0.9012, 0.0769, 0.5396], ["O", 0.8527, 0.6355, 0.7015], ["In", 0.2423, 0.0279, 0.6332], ["O", 0.2668, 0.0855, 0.7223], ["In", 0.9143, 0.3927, 0.8597], ["O", 0.6595, 0.9461, 0.6292], ["In", 0.8821, 0.6586, 0.6185], ["O", 0.382, 0.9079, 0.4349], ["O", 0.5447, 0.1925, 0.4055], ["In", 0.1815, 0.7243, 0.8452], ["In", 0.1315, 0.8069, 0.2739], ["Er", 0.5658, 0.6643, 0.6186], ["O", 0.4284, 0.4268, 0.655], ["O", 0.5894, 0.4299, 0.3366], ["O", 0.9017, 0.6963, 0.2944], ["O", 0.4168, 0.0622, 0.8175], ["In", 0.5058, 0.7882, 0.2907], ["O", 0.4666, 0.8466, 0.7657], ["O", 0.3403, 0.6134, 0.6506], ["In", 0.0695, 0.297, 0.3968], ["O", 0.0708, 0.7328, 0.4478], ["O", 0.8535, 0.334, 0.475], ["O", 0.5987, 0.7227, 0.7046], ["O", 0.2472, 0.734, 0.5416], ["O", 0.1048, 0.4352, 0.5828], ["Er", 0.0795, 0.5026, 0.5072], ["In", 0.7429, 0.9415, 0.3889], ["O", 0.1374, 0.8879, 0.8772], ["O", 0.9875, 0.9987, 0.3502], ["O", 0.1344, 0.3285, 0.4747], ["In", 0.8555, 0.5033, 0.26], ["In", 0.4496, 0.8223, 0.4983], ["O", 0.7737, 0.5127, 0.4262], ["Er", 0.7713, 0.3364, 0.3906], ["In", 0.9248, 0.3617, 0.6365], ["O", 0.5469, 0.3048, 0.5107], ["O", 0.6858, 0.2359, 0.8508], ["H", 0.0382, 0.2807, 0.2281], ["H", 0.3066, 0.2822, 0.202], ["H", 0.3981, 0.947, 0.2307], ["H", 0.3998, 0.5266, 0.2399], ["H", 0.2743, 0.5629, 0.9046], ["H", 0.4793, 0.4337, 0.9156], ["H", 0.2042, 0.934, 0.906], ["H", 0.4107, 0.784, 0.9033]]}, "definitions": "The barrier for holes is the channel's valence edge less the insulator's, and that for electrons is the insulator's conduction edge less the channel's. By our own rule, the glass's valence edge passes over one filled level for every 20 anions, which in oxides usually puts it 0.2 to 0.7 eV under the highest, and with nitrogen can put it further. Its conduction edge passes over up to as many empty levels that are spread over fewer than ten atoms.", "run_times": ["r²SCAN and HSE06 on the channel in our DFT code, 2 runs (3 to 12 atoms): 22 to 28 s each on 16 vCPUs (AMD EPYC, Intel Xeon).", "melt, quench and vibrations of the glass with PET-MAD, 6 runs (115 atoms): 1,859 to 2,438 s each on 4 vCPUs (AMD EPYC).", "r²SCAN relaxation of the glass in our DFT code, 6 runs (115 atoms): 182 to 419 s each on 16 vCPUs (AMD EPYC).", "levels of the glass in our DFT code, once with HSE06 and twice with dielectric-dependent PBE0, 6 runs (115 atoms): 327 to 996 s each on 16 vCPUs (AMD EPYC, Intel Xeon).", "melt and quench of the film with PET-MAD, 16 runs (137 atoms): 881 to 2,602 s each on 4 vCPUs (AMD EPYC, Intel Xeon).", "relaxation of the sheet on the film with PET-MAD and D3, 16 runs (173 atoms): 223 to 581 s each on 4 vCPUs (AMD EPYC, Intel Xeon).", "r²SCAN+rVV10 relaxation of the stack in our DFT code, 16 runs (173 atoms): 62 to 186 s each on 16 vCPUs (AMD EPYC, Intel Xeon)."]}